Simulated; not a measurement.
{"formula": "Ag2BeSiSe4", "space_group": "I-4", "property": "point defect", "of": {"defect": "Se on Si's site"}, "method": {"name": "r²SCAN supercell at one k-point, searched from several starting structures in PBEsol, corrected for its size, and set against HSE06's band edges", "program": "VASP 6.6.1, with our DFT code for the band edges and the permittivity, and pydefect 0.10.1 for the correction", "known_error": "This sort of defect wasn't checked systematically, but donors' levels deeper than 0.1 eV were 0.4 eV from measured ones on average, and anion vacancies' 0.6 eV; formation energies were 0.5 eV off for Schottky and Frenkel pairs, nearly all in halides, and a like calculation of neutral oxygen vacancies was 0.8 eV off."}, "notes": ["Charges from +2 to −4 were calculated, in a supercell of 48 atoms whose images lie 10.7 Å apart. There, at one mean-value k-point, away from Γ, VASP relaxed 29 defect structures with PBEsol, and then, with r²SCAN, the best at each charge that the defect held. A relaxation stops, often at its first step in the second functional, once it is predicted to gain under 4 meV more in the first or 8 meV in the second, and that gain is counted. One that runs out of steps may have up to 50 meV left. The size correction (after Kumagai and Oba) uses a static permittivity of 8.9 to 9.6 by axis.", "The remaining notes are on the crystal's structure and ground state.", "r²SCAN puts Cu's and Ag's filled d levels too high, so such a compound's gap is typically 0.6 to 1.1 eV too narrow, and can close."], "caution": "Some of these results are doubtful; see the notes after them.", "values": {"host_band_gap_eV": 2.44, "stable_charges": [1, 0, -1, -2], "further_charges_may_be_stable": true, "transition_levels": [{"charges": "+1/0", "above_valence_band_eV": null, "below_conduction_band_eV": null}, {"charges": "0/-1", "above_valence_band_eV": 1.5, "below_conduction_band_eV": 0.94}, {"charges": "-1/-2", "above_valence_band_eV": 1.66, "below_conduction_band_eV": 0.78}], "formation_energy_with_fermi_level_at_valence_band_top_eV": {"+2": 1.74, "+1": null, "0": 1.56, "-1": 3.06, "-2": 4.71, "-3": 7.27, "-4": 9.7}, "formation_energy_with_fermi_level_in_mid_gap_eV": 1.56, "growth_for_these_energies": {"favours_the_defect": "most", "chemical_potentials_from_elements_at_0_K_eV": {"Se": 0.0, "Si": -1.58}, "in_equilibrium_with": ["the phases into which the crystal would decompose, in its place", "elemental Se", "solid SiSe₂ (structure by analogy)"]}, "opposite_growth": {"chemical_potentials_from_elements_at_0_K_eV": {"Se": -0.54, "Si": -0.49}, "in_equilibrium_with": ["the phases into which the crystal would decompose, in its place", "elemental Ag", "solid Ag₈SiSe₆ from Alexandria", "solid SiSe₂ (structure by analogy)"], "adds_to_formation_energy_eV": 1.62}, "unpaired_electrons": {"+1": 1, "0": 0, "-1": 1, "-2": 0}, "capture_of_a_carrier": {"charge_before": -1, "captures": "hole", "zero_phonon_line_eV": 1.5, "relaxation_energy_eV": 0.69, "mean_phonon_energy_meV": 9, "huang_rhys_factor": 81.4, "classical_barrier_to_nonradiative_capture_eV": 0.23, "emission_peak_if_radiative_eV": 0.8, "emission_width_at_300_K_eV": 0.45}}, "structure": {"cell": {"a": 5.907, "c": 10.243}, "sites": [["Ag", "2a", 0, 0, 0], ["Ag", "2c", 0, 0.5, 0.25], ["Be", "2b", 0, 0, 0.5], ["Si", "2d", 0, 0.5, 0.75], ["Se", "8g", 0.1946, 0.2484, 0.6219]], "relaxed_in": "r²SCAN", "starting_structure": "a calculated one from the Alexandria database"}, "ground_state": {"method": "r²SCAN", "program": "our DFT code", "energy_above_hull_meV_per_atom": 17, "magnetic_order": "none"}, "notes_on_the_results": {"notes": ["Aligned by the mean electrostatic potential, HSE06's valence-band top lies 0.39 eV below r²SCAN's, and its conduction-band bottom 0.17 eV above r²SCAN's, whose gap is 1.87 eV with the supercell's settings. Unless it is said below, a deep level stays put while those edges move, so its depth changes by that edge's shift.", "It isn't clear whether one of its orbitals shifts with a band edge from r²SCAN to HSE06, which leaves its donor level (between 1.92 and 2.31 eV below the conduction-band bottom) unsettled.", "At a charge of +1, with one unpaired electron and 56% of the atoms' spin on four Se, it has 4 Se at 2.48 to 2.56 Å, where Si had 4 Se at 2.29 Å. At a charge of 0, it has 4 Se at 2.52 to 2.57 Å, where Si had 4 Se at 2.29 Å. At a charge of −1, with one unpaired electron and 53% of the atoms' spin on two Se, it has 3 Se at 2.47 to 2.62 Å, where Si had 4 Se at 2.29 Å (of which 1 Se is now 3.25 Å away), and lies 1.0 Å off the site, and one Ag atom has moved 1.4 Å off its site. At a charge of −2, it has 3 Se at 2.47 to 2.64 Å, where Si had 4 Se at 2.29 Å (of which 1 Se is now 3.33 Å away), and lies 0.9 Å off the site, and one Ag atom has moved 1.4 Å off its site.", "At a charge of −4 it or the atoms near it can rearrange, but the best such structure that was found misses being stable by 0.10 eV where it comes nearest: it has 1 Se at 2.39 Å and 2 Ag at 2.64 Å, where Si had 4 Se at 2.29 Å (of which 3 Se are now 3.08 to 4.07 Å away), and lies 2.2 Å off the site, and one Se atom has moved 2.0 Å away from the defect's site.", "These energies put the crystal 17 meV per atom above its competing phases of other formulas, which is within the functional's error, so it is taken as level with them, which narrows the chemical potentials' range or fixes them.", "At a charge of −1 the defect can capture a hole from the valence-band top, which frees 1.50 eV. The atoms then move, by 20.4 amu^½ Å in mass-weighted distance, and give 0.69 eV to phonons, so the emission peaks at 0.80 eV. Of that relaxation, 0.06 eV is the correction for the cell's size, mostly for the ions' polarisation beyond it. The motion and its forces are only those within the cell. By the forces that set off that motion, the phonons' mean energy is 9 meV, and so the Huang–Rhys factor is 81. That makes the band 0.18 eV wide at half its height in the cold, and 0.45 eV at 300 K. The two states' parabolas cross 0.23 eV up, which is the classical barrier to capture without light. Any error in HSE06's gap passes into these energies. Stiff modes rule the phonons' mean energy, so the Huang–Rhys factor is a lower bound. In our tests in GaN, this method's emission peaks were 0.15 to 0.9 eV too low.", "At a charge of −4 at least one starting structure didn't settle, or rearranged the whole cell, and is left out.", "These numbers aren't settled, and are only for information. With the Fermi level at the valence-band top, the formation energy came out at 1.04 eV at a charge of +1. Counted from the valence-band top, the runs put the level (+1/0) at 0.52 eV.", "With the Fermi level less than 0.08 eV below the conduction-band bottom its energy is below zero, so it would form until it had pushed the Fermi level back.", "At a charge of +2, where it isn't stable, the last carriers may be the band's own, which only so small a cell holds near the defect. The size correction reaches 2.7 eV, so the energy at a charge of −3 and −4 is less sure. The charge −1 is stable by only 0.08 eV, which is within this method's error, so it may not be stable at all. Only the nearest neighbours are listed, so longer bonds may be left out. HSE06 often makes so wide a gap too narrow, by a few tenths of an eV or, in the widest, by over 2 eV, so levels may lie further from one edge or both than is given, and one just inside the true gap may be missed. The edges' error also passes into the formation energies of charged states, and of those with a shallow or localised carrier."]}, "run_times": {"this_property": ["Our DFT code, r²SCAN single point (8 atoms, 4×4×4 k-mesh): 11 s on 4 vCPUs (AMD EPYC).", "Our DFT code, HSE06 single point with band energies (8 atoms, 4×4×4 k-mesh, bands at 2 k-points): 35 s on 16 vCPUs (AMD EPYC).", "Our DFT code, r²SCAN single point with band energies (8 atoms, 5×5×5 k-mesh, bands at 4 k-points): 9 s on 4 vCPUs (AMD EPYC).", "Our DFT code, r²SCAN DFPT Γ-point phonons, permittivity and Born charges with their ground state (8 atoms, 5×5×5 k-mesh, further k-points of its own for the field's response): 58 s on 16 vCPUs (AMD EPYC).", "pydefect, finite-size charge corrections, 30 runs: 2 to 3 s each on 4 vCPUs, summing to 67 s.", "Its runs, timed or not, include those on the perfect crystal, and any on an element, but not those behind its hull of competing phases."]}}